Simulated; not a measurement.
{"formula": "Ba6Sr2Cu7CoO24", "space_group": "Pmm2", "property": "relaxed structure and formation energy", "method": {"name": "r²SCAN", "program": "dft", "known_error": "On oxides and halides in our tests, it missed measured formation enthalpies by 0.07 eV per atom and volumes by 1% on average. Its competing phases and elements may have used any of our builds. Put on one zero, their energies agreed within 0.13 meV per atom in nine of ten, but about one magnetic run in fifty ended in another state."}, "notes": ["The hull is built from a list of measured and predicted phases of these elements, in the same method. Most of those were relaxed by a learned potential and then loosely by DFT, which in a few left the potential's cell as it was.", "In our tests the cohesive energies of 22 transition metals missed by 0.4 eV per atom on average, and a compound carries its elements' errors in proportion.", "The states at the Fermi level are averaged over about 0.1 eV.", "A label such as Ba1 counts that element's sites, in the structure's order.", "Without a U, r²SCAN can turn an insulating oxide or halide with moments into a metal.", "r²SCAN can give a metal moments that are too large, or that the real one lacks, and can choose the wrong order."], "caution": "Some of these results are doubtful; see the notes after them.", "values": {"formation_energy_eV_per_atom": -1.528, "energy_above_hull_meV_per_atom": 169, "cohesive_energy_eV_per_atom": 4.43, "band_gap_eV": 0.0, "states_at_fermi_level_per_eV_per_atom": 0.35, "unenhanced_sommerfeld_coefficient_mJ_per_K2_per_mol_of_atoms": 0.82, "density_g_per_cm3": 6.4, "volume_Å3_per_atom": 12.23, "magnetic_order": "ferrimagnetic", "kind_of_order_is_decided_in_this_method": true, "net_moment_μB_per_formula_unit": 2.41, "dimensions_of_bonding": 3, "is_polar": true, "nearest_neighbours_Å": {"Co–O": 1.73, "Cu–O": 1.81, "Sr–O": 2.59, "Ba–O": 2.73}, "neighbours": {"Ba1, Ba2, Ba3 and Ba4": "12 O at 2.73 to 2.99 Å [BaO₁₂ cuboctahedron]", "Sr1 and Sr2": "12 O at 2.59 to 3.06 Å [SrO₁₂ cuboctahedron]", "Cu1, Cu2, Cu3, Cu5, Cu6, Cu8 and Cu9": "6 O at 1.81 to 2.13 Å [CuO₆ octahedron, uneven bonds, angles 84 to 94°]", "Cu4": "6 O (2 at 1.85, 2 at 1.89 and 2 at 2.21 Å) [CuO₆ octahedron, uneven bonds, angles 74 to 97°]", "Cu7": "6 O (5 at 1.89 to 2.00 and 1 at 2.32 Å) [CuO₆ octahedron, uneven bonds, angles 82 to 95°]", "Cu10": "6 O at 1.88 to 2.28 Å [CuO₆ octahedron, uneven bonds]", "Co1": "6 O (2 at 1.77, 2 at 1.89 and 2 at 1.96 Å) [CoO₆ octahedron, uneven bonds]", "Co2": "6 O (4 at 1.73 and 2 at 2.39 Å)", "O1": "1 Cu at 1.95 Å, 1 Co at 1.96 Å (Cu–O–Co 172°), 1 Sr at 2.69 Å and 3 Ba (2 at 2.82 and 1 at 2.99 Å)", "O2, O3, O21 and O22": "2 Cu at 1.95 to 1.96 Å (173 to 177° apart), 3 Ba at 2.76 to 2.89 Å and 1 Sr at 2.59 to 2.77 Å", "O4": "1 Co at 1.73 Å, 1 Cu at 2.21 Å (Co–O–Cu 167°), 3 Ba (1 at 2.74 and 2 at 2.84 Å) and 1 Sr at 3.06 Å", "O5, O7, O10, O15 and O18": "2 Cu at 1.88 to 2.05 Å (171 to 179° apart), 2 Sr at 2.64 to 2.73 Å and 2 Ba at 2.77 to 2.88 Å", "O6, O8, O9, O11 and O16": "2 Cu at 1.88 to 2.09 Å (177 to 180° apart) and 4 Ba at 2.73 to 2.85 Å", "O12": "2 Cu at 1.85 and 2.32 Å (169° apart), 2 Sr at 2.70 Å and 2 Ba at 2.91 Å", "O13": "1 Co at 1.77 Å, 1 Cu at 2.28 Å (Co–O–Cu 177°) and 4 Ba (2 at 2.75 and 2 at 2.84 Å)", "O14 and O20": "1 Co at 1.73 to 1.89 Å, 1 Cu at 1.92 to 2.06 Å (Co–O–Cu 175 to 176°), 2 Sr at 2.77 to 2.83 Å and 2 Ba at 2.81 to 2.89 Å", "O17": "1 Cu at 1.81 Å, 1 Co at 2.39 Å (Cu–O–Co 175°) and 4 Ba (2 at 2.80 and 2 at 2.81 Å)", "O19": "2 Cu at 1.90 and 2.13 Å (180° apart) and 4 Ba (2 at 2.73 and 2 at 2.76 Å)"}, "shortest_distances_of_other_pairs_Å": {"Sr–Co": 3.31, "Sr–Cu": 3.34, "Ba–Cu": 3.36, "Ba–Co": 3.43, "Cu–Co": 3.8, "Sr–Sr": 3.83, "Cu–Cu": 3.85, "Ba–Ba": 3.85, "Ba–Sr": 3.86}, "lowest_mixture_of_other_formulas": [{"formula": "SrCu2O4", "space_group": "I4_1/a", "share_of_atoms": 0.35, "formation_energy_eV_per_atom": -1.467, "structure_is_by_analogy": true}, {"formula": "BaO2", "space_group": "I4/mmm", "share_of_atoms": 0.263, "formation_energy_eV_per_atom": -2.087, "structure_is_from": "the Materials Project"}, {"formula": "BaCu2O4", "space_group": "Cmmm", "share_of_atoms": 0.263, "formation_energy_eV_per_atom": -1.446, "structure_is_from": "our own calculations"}, {"formula": "BaCoO3", "space_group": "P6_3/mmc", "share_of_atoms": 0.125, "formation_energy_eV_per_atom": -2.052, "structure_is_from": "the Materials Project"}], "energy_above_that_mixture_meV_per_atom": 169}, "structure": {"cell": {"a": 7.798, "b": 11.163, "c": 11.242}, "sites": [["Ba", "2e", 0.249, 0, 0], ["Ba", "2f", 0.2534, 0.5, 0.4876], ["Ba", "4i", 0.2478, 0.2515, 0.2467], ["Ba", "4i", 0.2497, 0.2473, 0.7446], ["Sr", "2e", 0.2454, 0, 0.505], ["Sr", "2f", 0.2453, 0.5, 0.001], ["Cu", "1a", 0, 0, 0.2505], ["Cu", "1a", 0, 0, 0.7481], ["Cu", "1b", 0, 0.5, 0.2441], ["Cu", "1b", 0, 0.5, 0.7312], ["Cu", "1c", 0.5, 0, 0.7468], ["Cu", "1d", 0.5, 0.5, 0.2407], ["Cu", "2g", 0, 0.2469, 0.0019], ["Cu", "2g", 0, 0.249, 0.4969], ["Cu", "2h", 0.5, 0.2428, 0.4931], ["Cu", "2h", 0.5, 0.2517, 0.9962], ["Co", "1c", 0.5, 0, 0.2553], ["Co", "1d", 0.5, 0.5, 0.7654], ["O", "2e", 0.2492, 0, 0.2657], ["O", "2e", 0.25, 0, 0.7512], ["O", "2f", 0.2495, 0.5, 0.2316], ["O", "2f", 0.2839, 0.5, 0.7305], ["O", "2g", 0, 0.1177, 0.6247], ["O", "2g", 0, 0.1215, 0.1289], ["O", "2g", 0, 0.1246, 0.3845], ["O", "2g", 0, 0.132, 0.8779], ["O", "2g", 0, 0.3733, 0.6193], ["O", "2g", 0, 0.3783, 0.1092], ["O", "2g", 0, 0.3782, 0.3639], ["O", "2g", 0, 0.4005, 0.8627], ["O", "2h", 0.5, 0.1129, 0.1448], ["O", "2h", 0.5, 0.1161, 0.3779], ["O", "2h", 0.5, 0.1159, 0.6241], ["O", "2h", 0.5, 0.1294, 0.8808], ["O", "2h", 0.5, 0.3597, 0.6047], ["O", "2h", 0.5, 0.3782, 0.108], ["O", "2h", 0.5, 0.3784, 0.3594], ["O", "2h", 0.5, 0.3818, 0.8656], ["O", "4i", 0.25, 0.2408, 0.4939], ["O", "4i", 0.2507, 0.2572, 0.9973]], "relaxed_in": "r²SCAN", "before_relaxation": {"source": "a calculated one from the Materials Project", "space_group": "Amm2", "cell": {"a": 7.97, "b": 11.308, "c": 11.283}, "sites": [["Ba", "4c", 0.2503, 0, 0], ["Ba", "8f", 0.2502, 0.2479, 0.2482], ["Sr", "4c", 0.2486, 0, 0.4949], ["Cu", "2a", 0, 0, 0.2485], ["Cu", "2a", 0, 0, 0.7475], ["Cu", "2b", 0.5, 0, 0.2482], ["Cu", "4d", 0, 0.2499, 0.4981], ["Cu", "4e", 0.5, 0.2499, 0.4975], ["Co", "2b", 0.5, 0, 0.7445], ["O", "4c", 0.2492, 0, 0.2556], ["O", "4c", 0.2566, 0, 0.7427], ["O", "4d", 0, 0.1178, 0.6178], ["O", "4d", 0, 0.1188, 0.3791], ["O", "4d", 0, 0.1249, 0.871], ["O", "4d", 0, 0.1258, 0.1241], ["O", "4e", 0.5, 0.1175, 0.6222], ["O", "4e", 0.5, 0.1196, 0.3801], ["O", "4e", 0.5, 0.1216, 0.8678], ["O", "4e", 0.5, 0.1266, 0.1229], ["O", "8f", 0.2511, 0.2425, 0.4979]]}}, "notes_on_the_results": {"notes": ["DFT reaches this structure both by itself and after a learned potential has taken the relaxation's first steps. No distortion of lower symmetry was looked for, except any that an order of spins or orbitals brings, so the crystal may be unstable against one.", "The crystal's relaxation began in space group Amm2 with 40 atoms in the primitive cell, and didn't keep that symmetry.", "Through their 12 O, Ba1 and Ba2 each share faces with 6 Ba, 7 Cu and 1 Co, and corners with 8 Ba and 4 Sr. Through their 12 O, Ba3 and Ba4 each share faces with 4 Ba, 2 Sr, 7 Cu and 1 Co, and corners with 8 Ba and 4 Sr. Through its 12 O, each Sr shares faces with 4 Ba, 2 Sr, 7 Cu and 1 Co, and corners with 12 Ba. Through its 6 O, each Cu shares faces with 6 Ba and 2 Sr, and corners with 4 to 6 Cu (Cu–O–Cu 169 to 180°) and 0 to 2 Co. Through its 6 O, each Co shares faces with 6 Ba and 2 Sr, and corners with 6 Cu.", "The formation energy is relative to bcc Ba, fcc Sr (ferromagnetic in r²SCAN, unlike the real metal; the moments lower that metal by about 8 meV per Sr atom), fcc Cu, ferromagnetic fcc Co (lower in r²SCAN than its usual form) and O₂ molecules.", "No other structure of this formula was found to lie lower.", "Against the structure on which the magnetic orders were first compared, the lowest one's relaxation strains the crystal by up to 1.5% and shifts atoms by up to 0.34 Å."]}, "run_times": {"relaxation_and_ground_state": ["The learned potential PET-OMat, first guess at the structure, which DFT may not use (40 atoms): 12 s on 4 vCPUs (Intel Xeon).", "r²SCAN single point, 24 runs (spin-polarised): from 28 s (40 atoms, 36 k-points, light settings) to 4.5 min (80 atoms, 120 k-points) on 16 vCPUs, summing to 34 min.", "r²SCAN single point (40 atoms, 36 k-points, light settings): 68 s on 4 vCPUs (Intel Xeon).", "r²SCAN relaxation, 3 runs (spin-polarised): from 2.0 min (40 atoms, 32 k-points, 5 steps) to 26 min (80 atoms, 120 k-points, 13 steps) on 16 vCPUs (Intel Xeon), summing to 32 min.", "r²SCAN single point with band energies (80 atoms, 120 k-points, bands at 78 k-points, spin-polarised): 16 min on 16 vCPUs (Intel Xeon).", "Together these used 22 vCPU-hours."]}}